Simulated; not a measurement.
{"formula": "LaMn4Si2", "space_group": "Cmmm", "property": "electric field gradients and quadrupole couplings", "method": {"name": "r²SCAN", "program": "dft", "known_error": "In our tests on 74 crystals, none a known magnet or with a U, 83 quadrupole couplings lay typically 10% from the measured ones, but small ones can be far off, and in four salts with nearly degenerate d orbitals Fe's Mössbauer splittings were mostly 1.6 to 3 times too large."}, "notes": ["The gradients are for atoms at rest. Vzz is the tensor's principal value of largest size. A coupling is the size of eQVzz/h, for the isotope's tabulated quadrupole moment Q (Stone, IAEA, INDC(NDS)-0833, 2021). A site's number counts its element's sites in the structure's order.", "The gradients are those of the magnetic state, whose order, uneven filling of the orbitals or slight distortion can give a site a gradient or an asymmetry that the structure's symmetry forbids. Where it makes a site's atoms differ, the largest is given. An NQR line leaves out the hyperfine field of that order, which would split it.", "The remaining notes are on the crystal's structure and ground state.", "r²SCAN can give a metal moments that are too large, or that the real one lacks, and can choose the wrong order.", "r²SCAN's large moments on Mn made several metals' volumes over 5% too large in our tests."], "caution": "Some of these results are doubtful; see the notes after them.", "structure": {"cell": {"a": 4.171, "b": 14.287, "c": 4.173}, "sites": [["La", "2a", 0, 0, 0], ["Mn", "4i", 0, 0.3092, 0], ["Mn", "4j", 0, 0.1921, 0.5], ["Si", "4j", 0, 0.4129, 0.5]], "relaxed_in": "r²SCAN", "starting_structure": "a calculated one from the Alexandria database"}, "values": {"sites": {"La": {"Vzz_1e21_V_per_m2": 1.32, "asymmetry": 0.34, "isotope": "139La", "quadrupole_coupling_size_MHz": 6.56, "highest_NQR_line_MHz": 1.39}, "Mn1": {"Vzz_1e21_V_per_m2": 3.29, "asymmetry": 0.01, "Vzz_axis": "along a", "isotope": "55Mn", "quadrupole_coupling_size_MHz": 26.2, "highest_NQR_line_MHz": 7.87}, "Mn2": {"Vzz_1e21_V_per_m2": 2.76, "asymmetry": 0.18, "Vzz_axis": "along c", "isotope": "55Mn", "quadrupole_coupling_size_MHz": 22.0, "highest_NQR_line_MHz": 6.56}, "Si": {"Vzz_1e21_V_per_m2": 3.08, "asymmetry": 0.03}}}, "ground_state": {"method": "r²SCAN", "program": "dft", "energy_above_hull_meV_per_atom": 41, "magnetic_order": "antiferromagnetic"}, "notes_on_the_results": {"notes": ["By Löwdin's projections, Mn1's d orbitals hold 5.54 electrons, and dxy + dx²−y² − (dxz + dyz)/2 − dz² is +0.07, with z along the axis of Vzz; Mn2's d orbitals hold 5.56 electrons, and dxy + dx²−y² − (dxz + dyz)/2 − dz² is +0.05, with z along the axis of Vzz. These counts move charge from anions to cations, so they compare only between sites with like neighbours, and to about 0.03 electron. A positive imbalance makes Vzz more positive, but uneven p orbitals, which aren't counted, often outweigh it.", "At La and Si, a coarser mesh of k-points may change the gradient by up to a quarter, or by 0.04 × 10²¹ V/m² where it is small.", "The remaining notes are on the crystal's structure and ground state.", "Against the structure on which the magnetic orders were first compared, the lowest one's relaxation strains the crystal by up to 2.7% and shifts atoms by up to 0.06 Å."]}, "run_times": {"this_property": ["r²SCAN single point with electric field gradients, 2 runs (14 atoms, spin-polarised): 42 s (360 k-points) and 92 s (726 k-points) on 16 vCPUs (AMD EPYC).", "r²SCAN single point (14 atoms, 396 k-points, spin-polarised): 54 s on 16 vCPUs (AMD EPYC).", "Together these used 50 vCPU-minutes."]}}